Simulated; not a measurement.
{"formula": "TaMn2FeC", "space_group": "P4/mmm", "property": "orbital make-up of the electronic states", "method": {"name": "r²SCAN, with Löwdin's projections of the states", "program": "our DFT code", "known_error": "In our tests on 61 crystals, our DFT code and VASP agreed within 0.05 eV on a centre and 1 point on a share nine times in ten, but another choice of orbitals often changes a share by 10 to 60% of itself, and typically moves a centre by 0.1 eV, or by 0.3 for an early metal's d and 0.7 for a metal's p."}, "notes": ["Our DFT code projects the states on free atoms' orbitals, made orthogonal by Löwdin's method, and our own script averages over energy, so counts and shares are approximate.", "A shell's centre is the mean energy of the middle 80% of its filled states, over all its element's atoms, and its marks are the means around their 10% and 90% points. Its count includes its share of the bonds, so a formally empty shell has one too.", "Energies are from the Fermi level, and states are counted down to −12 eV, or −17 for Ta 5d and C 2p. A shell may have gaps between its marks, so its centre is a mean and needn't be a level. Weight in a distant band can pull a mark far out, and the centre too.", "Densities of states are of both spins, and are converged to about 5%, except beside narrow peaks and in dips. Those at the Fermi level are averaged over about 0.1 eV, so beside a steep edge they take in its tail.", "The rest of the states lies in shells that aren't named, such as most elements' outer s, or in no orbital, as between the atoms. Most metals' empty p shells aren't projected on, so their neighbours' counts and shares take in part of that weight.", "These states are calculated without spin–orbit coupling, which would split Ta 5d.", "The remaining notes are on the crystal's structure and ground state.", "r²SCAN puts the magnetic metals Cr, Fe and Co too low in energy beside many of their compounds, so one that has been made can seem unstable, most of all where that element is among its competing phases.", "r²SCAN can give a metal moments that are too large, or that the real one lacks, and can choose the wrong order."], "structure": {"cell": {"a": 3.819, "c": 3.842}, "sites": [["Ta", "1a", 0, 0, 0], ["Mn", "2e", 0, 0.5, 0.5], ["Fe", "1c", 0.5, 0.5, 0], ["C", "1d", 0.5, 0.5, 0.5]], "relaxed_in": "r²SCAN", "starting_structure": "a calculated one from the Alexandria database"}, "values": {"filled_shells": {"Ta 5d": {"electrons_per_atom": 3.9, "centre_eV": -2.64, "lower_mark_eV": -5.1, "upper_mark_eV": -0.8}, "Mn 3d": {"electrons_per_atom": 5.8, "centre_eV": -2.17, "lower_mark_eV": -5.0, "upper_mark_eV": -0.6}, "Fe 3d": {"electrons_per_atom": 6.7, "centre_eV": -2.57, "lower_mark_eV": -5.0, "upper_mark_eV": -0.7}, "C 2p": {"electrons_per_atom": 3.4, "centre_eV": -5.56, "lower_mark_eV": -7.1, "upper_mark_eV": -2.9}}, "states_at_the_fermi_level_per_eV_per_atom": 0.33, "mean_states_per_eV_per_atom_in_ranges_from_the_fermi_level": {"−1.5 to 0 eV": 1.01, "−0.3 to 0 eV": 0.42, "0 to 0.3 eV": 0.26, "0 to 1.5 eV": 0.62}, "shares_at_the_fermi_level_percent": {"Mn 3d": 63, "Fe 3d": 18, "Ta 5d": 15, "C 2p": 1, "the rest": 3}, "states_at_the_fermi_level_per_eV_per_atom_of_its_element": {"Ta 5d": 0.24, "Mn 3d": 0.53, "Fe 3d": 0.3, "C 2p": 0.017}}, "ground_state": {"method": "r²SCAN", "program": "our DFT code", "energy_above_hull_meV_per_atom": 287, "magnetic_order": "ferrimagnetic"}, "notes_on_the_results": {"notes": ["Within 1.5 eV of the Fermi level the density of states, per eV and atom and averaged over about 0.1 eV, is highest (1.55) at −0.85 eV. Within 1.5 eV of the Fermi level it is lowest (0.23) at +0.25 eV."]}, "run_times": {"this_property": ["Our DFT code, r²SCAN single point with density of states (5 atoms, 9×9×9 k-mesh, 17×17×17 k-mesh for the density of states, spin-polarised): 15 s on 16 vCPUs (AMD EPYC)."]}}